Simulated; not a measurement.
{"formula": "C18H10FeN6Ni", "space_group": "Pnnm", "property": "Mössbauer parameters", "of": {"nucleus": "57Fe"}, "method": {"name": "r²SCAN+rVV10", "program": "dft", "known_error": "In our tests its isomer shifts missed 37 measured ones by 0.07 mm/s on average, and its splittings were typically a quarter off, but far more in FeSi, FeP and FeSe and where d orbitals are nearly degenerate."}, "notes": ["The parameters are for atoms at rest. Velocities are for the γ ray of 14.41 keV. The splitting has the sign of eQVzz, for the excited level's tabulated quadrupole moment Q of +160 mb (Stone, IAEA, INDC(NDS)-0833, 2021).", "The isomer shift is against α-iron, at room temperature, from the density at the nucleus by a straight line that is fitted to the measured shifts of 37 sites.", "Where the asymmetry is near 1, the signs and Vzz's axis say little.", "The remaining notes are on the crystal's structure and ground state.", "The gap in r²SCAN+rVV10 is typically 20 to 30% too narrow, by our tests."], "values": {"sites": {"Fe": {"isomer_shift_mm_per_s": 0.27, "quadrupole_splitting_mm_per_s": -0.43, "Vzz_1e21_V_per_m2": -2.32, "asymmetry": 0.88, "Vzz_axis": "along a"}}}, "structure": {"cell": {"a": 6.807, "b": 16.982, "c": 6.903}, "sites": [["Fe", "2a", 0, 0, 0], ["Ni", "2c", 0, 0.5, 0], ["C", "4g", 0.0374, 0.249, 0], ["C", "4g", 0.0763, 0.1681, 0], ["C", "4g", 0.1592, 0.7266, 0], ["C", "4g", 0.1938, 0.3041, 0], ["C", "4g", 0.2537, 0.8622, 0], ["C", "4g", 0.3046, 0.7834, 0], ["C", "4g", 0.3241, 0.3522, 0], ["C", "8h", 0.1864, 0.5146, 0.1873], ["N", "4g", 0.0658, 0.8864, 0], ["N", "8h", 0.1921, 0.0159, 0.1945], ["H", "4g", 0.1938, 0.6643, 0], ["H", "4g", 0.2257, 0.1463, 0], ["H", "4g", 0.364, 0.908, 0], ["H", "4g", 0.4379, 0.3954, 0], ["H", "4g", 0.458, 0.7667, 0]], "relaxed_in": "r²SCAN+rVV10", "starting_structure": "a measured one from the Crystallography Open Database"}, "ground_state": {"method": "r²SCAN+rVV10", "program": "dft", "energy_above_hull_meV_per_atom": 340, "magnetic_order": "none"}, "notes_on_the_results": {"notes": ["By Löwdin's projections, Fe's d orbitals hold 6.59 electrons, and dxy + dx²−y² − (dxz + dyz)/2 − dz² is −0.05, with z along the axis of Vzz. These counts move charge from anions to cations, so they compare only between sites with like neighbours, and to about 0.03 electron. A positive imbalance makes Vzz more positive, but uneven p orbitals, which aren't counted, often outweigh it.", "The remaining notes are on the crystal's structure and ground state.", "Its volume ends 12% smaller than in the measured structure from which it began. The calculation leaves out thermal and zero-point expansion.", "The crystal's relaxation began in space group P2_12_12 with 72 atoms in the primitive cell, and ended within 0.03 Å of the higher symmetry of space group Pnnm."]}, "run_times": {"this_property": ["r²SCAN+rVV10 single point with electric field gradients (72 atoms, 60 k-points): 55 s on 16 vCPUs (AMD EPYC).", "r²SCAN+rVV10 single point (72 atoms, 60 k-points): 81 s on 16 vCPUs (AMD EPYC).", "Together these used 36 vCPU-minutes."]}}